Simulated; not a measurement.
{"formula": "MgV2O4", "space_group": "C2/c", "property": "band gap and magnetic moments under pressure", "method": {"name": "r²SCAN+U (U = 1 eV on V), from cells of slightly less and more volume with the shape and atoms relaxed, at 0 K", "program": "dft", "known_error": "In our tests of r²SCAN on nine mostly stiff crystals without moments, the gap's dE/d ln V was on average 1.0 eV from the measured one and its dE/dP 7 meV per GPa, though a soft crystal's error per GPa can be many times that, and those tests say nothing of a magnet's slopes."}, "notes": ["The remaining notes are on the crystal's structure and ground state.", "In our tests on oxides, the gap in r²SCAN with a U missed measured ones by 0.5 eV on average, and was about as often too wide as too narrow.", "r²SCAN+U can choose the wrong magnetic order, or give one to a crystal that really has none.", "With a U, an order of the d orbitals can distort a crystal far more than it really does."], "structure": {"cell": {"a": 8.364, "b": 8.391, "c": 5.933, "beta": 134.43}, "sites": [["Mg", "4c", 0.25, 0.25, 0], ["V", "4a", 0, 0, 0], ["V", "4e", 0, 0.3701, 0.25], ["O", "8f", 0.0021, 0.2375, 0.5124], ["O", "8f", 0.2363, 0.0027, 0.9899]], "relaxed_in": "r²SCAN+U (U = 1 eV on V)", "starting_structure": "a calculated one from the Alexandria database"}, "values": {"gap_slope_with_pressure_meV_per_GPa": -10.5, "gap_slope_with_log_volume_eV": 1.94, "least_direct_gap_slope_with_log_volume_eV": 1.7, "log_moment_slope_with_log_volume": 0.24, "hydrostatic_bulk_modulus_GPa": 186}, "ground_state": {"method": "r²SCAN+U", "program": "dft", "energy_above_hull_meV_per_atom": 64, "band_gap_eV": 1.19, "magnetic_order": "antiferromagnetic"}, "notes_on_the_results": {"notes": ["With 2% less and more volume (steps of 0.02 in ln V), and the shape and atoms relaxed, in the same magnetic order, the pressure changes by +3.87 and −3.56 GPa, which is a bulk modulus of 186 GPa. Each 1% of volume changes a by 0.34%, b by 0.31% and c by 0.37%, and the angles too.", "The r²SCAN+U gap changes by −40 meV when squeezed and by +38 meV when stretched, so dE/d ln V is 1.94 eV and dE/dP is −10.5 meV per GPa.", "The least direct gap changes by −35 meV when squeezed and by +33 meV when stretched, so its dE/d ln V is 1.70 eV and its dE/dP is −9.2 meV per GPa.", "The integral of the spin density's size, which is 0.57 μB per atom, changes by −0.48% when squeezed and by +0.48% when stretched, so d ln m/d ln V is 0.24.", "The remaining notes are on the crystal's structure and ground state.", "The crystal's structure is within 0.1 Å of space group Imma.", "The crystal's relaxation began in space group Imma with 14 atoms in the primitive cell, and didn't keep that symmetry.", "The crystal lies 64 meV per atom above another structure of this formula, one from the Materials Project in space group I4_1/a."]}, "run_times": {"this_property": ["r²SCAN+U relaxation in a fixed cell, 11 runs (28 atoms, 140 k-points, spin-polarised): from 38 s (2 steps) to 1.8 min (5 steps) on 16 vCPUs (AMD EPYC), summing to 13 min.", "r²SCAN+U single point with band energies, 3 runs (28 atoms, 140 k-points, bands at 95 k-points, spin-polarised): 26 to 43 s each on 16 vCPUs (AMD EPYC), summing to 1.8 min.", "Together these used 3.8 vCPU-hours."]}}